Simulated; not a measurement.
{"formula": "KAc(CN2)2", "space_group": "I422", "property": "spin–orbit splittings at the band edges", "method": {"name": "r²SCAN with spin–orbit coupling", "program": "dft", "known_error": "In our tests on 11 semiconductors with no atom heavier than tellurium, r²SCAN's split-off energies were typically 5% under the measured ones (in Carrier and Wei, arXiv:cond-mat/0403409), while its gaps are usually too narrow, and its spin splittings have had only one test against measurement (Sakano et al., arXiv:1205.3005)."}, "notes": ["The bands, and so the gap, were made self-consistent with spin–orbit coupling, with no atom moved.", "Coordinates of k are in the reciprocal axes of the conventional cell.", "The remaining notes are on the crystal's structure and ground state.", "The gap in r²SCAN is typically 20 to 30% too narrow, by our tests."], "structure": {"cell": {"a": 5.878, "c": 6.761}, "sites": [["K", "2a", 0, 0, 0], ["Ac", "2b", 0, 0, 0.5], ["C", "4d", 0, 0.5, 0.25], ["N", "8j", 0.148, 0.648, 0.25]], "relaxed_in": "r²SCAN", "starting_structure": "a calculated one from the Alexandria database"}, "values": {"r²SCAN_gap_without_the_coupling_eV": 3.79, "r²SCAN_gap_with_the_coupling_eV": 3.76, "valence_top_at": "near k = (0.22, 0.22, 0)", "conduction_bottom_at": "near k = (0, 0, 0.91)", "valence_spin_splitting_meV": 51, "conduction_spin_splitting_meV": 49, "conduction_spin_splitting_coefficient_α_eV_Å": 0.31}, "ground_state": {"method": "r²SCAN", "program": "dft", "energy_above_hull_meV_per_atom": 9, "magnetic_order": "none"}, "notes_on_the_results": {"notes": ["Without the coupling, neither edge is a threefold level that lies clear of the other bands, so no split-off energy is given.", "Spins at the valence edge: the band's two branches lie 51 meV apart. The edge is a valley away from the k-points at which time reversal makes them meet, so it has no linear coefficient.", "Spins at the conduction edge: the band's two branches lie 49 meV apart. The edge lies 0.087 Å⁻¹ from the zone-boundary point k = (0, 0, 1), where time reversal makes them meet, and 15 meV lower than the band there. Near that point they part by 2αk, with a linear coefficient α of 0.31 eV Å along [0 0 1] and next to nothing across it. The spins keep mostly to one axis, along [0 0 1]. Their component along it makes up 95% of their squared length, with each direction of k weighted by its splitting squared. Rashba's pattern makes up 0% of the spins' squared length, with the same weights."]}, "run_times": {"this_property": ["r²SCAN+SOC single point with band energies (8 atoms, 72 k-points, with a search for the band edges over many further k-points): 27 s on 16 vCPUs (AMD EPYC)."]}}